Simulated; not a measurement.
{"formula": "TlBa2SbO6", "space_group": "Fm-3m", "property": "refractive index and optical absorption", "method": {"name": "r²SCAN by independent particles, moved to HSE06's gap, without excitons, local fields, phonons or spin–orbit coupling", "program": "dft", "known_error": "In our tests on 54 crystals with direct gaps over 1.2 eV, it missed the refractive index measured below the gap by 3% on average, while Abbe numbers were about a quarter too high, and absorption near the edge was often only half the measured."}, "notes": ["The onsets share the error of HSE06's gap. In our tests on 31 oxides and halides of Zn, Cd, Ga, In, Ge, Sn or Sb, HSE06's gap was nearly always narrower than the measured one, by 0.55 eV on average."], "caution": "Some of these results are doubtful; see the notes after them.", "values": {"refractive_index_at_long_wavelengths": 2.16, "electronic_permittivity": 4.66, "refractive_index_at_589_nm": 2.28, "abbe_number": null, "onset_of_direct_absorption_at_1_per_μm_eV": 1.71, "onset_above_band_gap_eV": 0.6, "onset_of_direct_absorption_at_10_per_μm_eV": 3.8, "direct_absorption_at_589_nm_per_μm": 5.8, "efficiency_of_an_ideal_solar_cell_0.5_μm_thick_by_direct_absorption_percent": 17.1}, "structure": {"cell": {"a": 8.42}, "sites": [["Tl", "4a", 0, 0, 0], ["Ba", "8c", 0.25, 0.25, 0.25], ["Sb", "4b", 0.5, 0.5, 0.5], ["O", "24e", 0.2642, 0, 0]], "relaxed_in": "r²SCAN", "starting_structure": "a calculated one from the Open Quantum Materials Database"}, "ground_state": {"method": "r²SCAN", "program": "dft", "energy_above_hull_meV_per_atom": 5, "magnetic_order": "none"}, "notes_on_the_results": {"notes": ["Every transition is moved up by 0.91 eV, which makes the least direct gap 1.12 eV, as in HSE06. That is also its band gap.", "The transition across r²SCAN's least direct gap, at Γ, is forbidden or nearly so: its Kane energy 2|p|²/m is under 0.01 eV. The first transition at that point whose mean Kane energy is 1 eV or more lies 0.60 eV higher.", "Direct absorption that is under 1 per μm, but can still matter in a thick piece, begins at the least direct gap of 1.12 eV.", "Up to 8 eV, the mean ε₂, smoothed, has peaks of 1.5 at 4.7 eV and 5.0 at 7.0 eV.", "Light of 589 nm lies above the direct gap, so the index there is the real part of a complex one, which we haven't tested and which can change fast with the wavelength. The index doesn't rise from 656 nm to 486, where it is 2.36 and 2.18, so it has no Abbe number.", "Sunlight (AM1.5G) offers 43.9 mA/cm² above the band gap of 1.12 eV, of which a film 500 nm thick on a mirror, with no reflection at its front, absorbs 23.0. With only the radiative loss of a perfect absorber with that gap, a film's efficiency would be 17.1%. That is as uncertain as the absorption near the edge.", "The shift exceeds the gap that it corrects, so the strength of the absorption near the edge is uncertain. If p, d or f levels of Tl and Sb form a band edge, spin–orbit coupling mixes them, which can brighten a weak or forbidden transition, though not one that parity forbids.", "The remaining notes are on the crystal's structure and ground state.", "The crystal lies 5 meV per atom above another structure of this formula, one built by analogy with a form of Ba₂LaSbO₆, in space group R-3.", "In r²SCAN, a gap as narrow as this crystal's is often half the real one, or less."]}, "run_times": {"this_property": ["HSE06 single point with band energies (10 atoms, 5×5×5 k-mesh, bands at 3 k-points): 41 s on 16 vCPUs (Intel Xeon).", "r²SCAN single point with independent-particle optics, 2 runs (10 atoms, 6×6×6 k-mesh): 19 s (1 k-point for the optics, 23 empty bands) and 2.2 min (42 empty bands) on 4 vCPUs.", "Together these used 21 vCPU-minutes."]}}